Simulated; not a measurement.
{"formula": "AgCrS2", "space_group": "R3m", "property": "surface energy and band edges", "of": {"face": "(1 0 -1 7)", "terminations": ["S, with Ag at 0.12 Å beneath it as cut", "S, with Cr at 0.20 Å beneath it as cut"]}, "method": {"name": "r²SCAN on a slab", "program": "dft"}, "notes": ["The cut breaks 8.6 Ag–S (2.41 to 2.71 Å), 5.8 Cr–S (2.39 to 2.45 Å) and 2.9 Ag–Cr (3.13 Å) bonds per nm², for the two new faces together.", "The slab's two sides differ, so its energy and stress are their means, and any pair of numbers is in the order of the terminations.", "The slab is bare and stoichiometric. A learned potential (PET-OMat) chose its cut.", "The remaining notes are on the crystal's structure and ground state.", "A real form can lie above another if it is made at high pressure or temperature. DFT can also misrank two forms, as r²SCAN puts rutile above anatase, and hcp Co above bcc.", "r²SCAN can choose the wrong magnetic order, or give one to a crystal that really has none."], "caution": "Some of these results are doubtful; see the notes after them.", "structure": {"cell": {"a": 3.529, "c": 20.387}, "sites": [["Ag", "3a", 0, 0, 0], ["Cr", "3a", 0, 0, 0.1537], ["S", "3a", 0, 0, 0.4206], ["S", "3a", 0, 0, 0.8816]], "relaxed_in": "r²SCAN", "starting_structure": "a measured one from the Crystallography Open Database", "slab": {"atoms": 64, "thickness_A": 16.9, "surface_cell": {"a": 3.53, "b": 19.7, "gamma": 90.0}}}, "values": {"mean_surface_energy_J_per_m2": null, "ionisation_energy_eV": null, "electron_affinity_eV": null}, "ground_state": {"method": "r²SCAN", "program": "dft", "energy_above_hull_meV_per_atom": 13, "magnetic_order": "antiferromagnetic"}, "notes_on_the_results": {"notes": ["As cut, the slab has an electric field inside, from a polar cut or from charge that passes between its sides, and it wasn't relaxed. Another termination of this face needn't have one. Such a field tilts a slab's levels, and makes its energy depend on its thickness. So its figures are unreliable, and none is given as a value.", "The remaining notes are on the crystal's structure and ground state.", "The crystal lies 13 meV per atom above another structure of this formula, one built by analogy with a form of AuCrS₂, in space group R-3m.", "Without a U, the gap in r²SCAN of a compound with moments on an open d shell can be several times too narrow."], "on_the_method": {"known_error": "None applies, since it gives no value."}}, "run_times": {"this_property": ["The learned potential PET-OMat, first guess at the structure, which DFT may not use (8 atoms): 12 s on 4 vCPUs (AMD EPYC).", "The learned potential PET-OMat, screening and relaxations of candidate slabs, 5 runs (at most 96 atoms): from 33 s (1 face) to 3.9 min (12 faces) on 16 vCPUs, summing to 11 min.", "r²SCAN single point, 25 runs (spin-polarised): from 12 s (16 atoms, 60 k-points) to 8.3 min (80 atoms, 48 k-points, cell with vacuum) on 16 vCPUs, summing to 62 min.", "r²SCAN single point, 6 runs (spin-polarised): from 20 s (8 atoms, 96 k-points) to 55 s (16 atoms, 24 k-points, cell with vacuum) on 4 vCPUs (AMD EPYC), summing to 2.8 min.", "r²SCAN relaxation in a fixed cell, 6 runs (spin-polarised, cell with vacuum): from 17 s (16 atoms, 15 k-points, 4 steps) to 16 min (80 atoms, 22 k-points, 9 steps) on 16 vCPUs (AMD EPYC), summing to 28 min.", "HSE06 single point with band energies (8 atoms, 64 k-points, bands at 4 k-points, spin-polarised): 32 s on 16 vCPUs (AMD EPYC).", "r²SCAN single point with band energies (8 atoms, 64 k-points, bands at 1 k-point, spin-polarised): 7 s on 4 vCPUs (AMD EPYC).", "r²SCAN single point with band energies (80 atoms, 48 k-points, bands at 16 k-points, spin-polarised, cell with vacuum): 11 min on 16 vCPUs (AMD EPYC).", "HSE06 single point (16 atoms, 24 k-points, spin-polarised, cell with vacuum): 15 min on 16 vCPUs (AMD EPYC).", "HSE06 single point (56 atoms, 6 k-points, spin-polarised, cell with vacuum): 97 min on 32 vCPUs (AMD EPYC).", "Together these used 86 vCPU-hours.", "These runs were for 8 cuts of its faces together."]}}